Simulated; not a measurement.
{"material": "amorphous In₆₇Ga₁₄Zn₁₁Al₈ oxide", "nominal_atomic_percent": {"Al": 3.27, "Ga": 5.73, "In": 27.4, "O": 59.1, "Zn": 4.5}, "how_its_cells_were_made": "The learned potential PET-MAD-S 1.6 cooled 6 melts of about 99 atoms (starting temperature 3000 to 3300 K) at 66 to 210 K/ps, with its pressure corrected to DFT's, to 45% of their starting temperature, and then to 300 K in a few ps. VASP, in r²SCAN+rVV10 without spin, then relaxed each glass's atoms and volume at 0 K. Springs kept the hot anions from pairing. So fast a quench leaves more disorder than a real glass has, and the composition may really crystallise or unmix.", "cell": "Number 1 of 6. One cell's values scatter about the glass's.", "atoms_in_the_cell": {"Al": 3, "Ga": 6, "In": 27, "O": 58, "Zn": 4}, "structure": {"method": "A learned potential's quench, last relaxed in r²SCAN+rVV10 by our DFT code.", "cubic_cell_side_angstrom": 10.809, "positions_angstrom": {"Al": [[5.79, 6.55, 4.32], [7.59, 4.13, 7.45], [6.01, 1.71, 0.48]], "Ga": [[10.28, 4.07, 5.93], [8.64, 2.63, 1.79], [1.17, 2.39, 0.18], [5.83, 3.56, 2.96], [7.59, 6.38, 9.52], [4.9, 4.81, 7.11]], "In": [[0.36, 10.6, 9.11], [3.1, 1.19, 2.73], [8.33, 9.66, 7.64], [4.08, 6.68, 1.87], [3.19, 10.16, 7.53], [2.31, 3.09, 8.13], [0.24, 2.73, 3.33], [8.69, 1.58, 9.4], [10.81, 10.35, 3.21], [4.81, 2.39, 5.43], [0.36, 0.69, 6.09], [3.05, 8.75, 4.56], [8.17, 5.89, 1.98], [0.53, 6.78, 3.62], [0.88, 5.1, 1.09], [3.45, 0.22, 10.51], [1.71, 8.87, 0.91], [5.53, 8.69, 10.15], [8.51, 9.88, 0.73], [10.67, 7.51, 9.58], [8.19, 1.13, 4.72], [8.41, 8.58, 4.37], [5.75, 10.19, 5.5], [2.82, 4.8, 4.38], [2.91, 6.37, 9.4], [0.7, 7.75, 6.54], [5.41, 4.36, 10.23]], "O": [[7.2, 8.61, 6.18], [0.6, 4.51, 4.44], [3.86, 4.53, 8.62], [1.95, 0.14, 1.25], [4.5, 0.82, 6.65], [0.54, 3.86, 7.39], [1.78, 1.07, 7.58], [10.57, 1.37, 10.39], [9.93, 2.34, 5.29], [2.17, 9.65, 9.4], [4.35, 8.88, 6.31], [6.85, 5.92, 0.35], [7.02, 10.22, 3.85], [1.05, 4.1, 10.08], [9.66, 10.34, 5.06], [2.15, 6.83, 5.12], [4.74, 7.8, 3.56], [8.72, 4.85, 6.37], [7.21, 8.04, 8.88], [3.45, 3.9, 6.17], [7.75, 1.43, 0.73], [5.52, 3.22, 1.19], [4.54, 7.46, 8.79], [10.07, 7.45, 5.07], [2.72, 2.06, 9.96], [4.13, 10.48, 3.83], [9.36, 5.97, 9.7], [3.88, 2.93, 3.65], [7.95, 10.49, 9.58], [9.78, 0.58, 7.77], [10.18, 6.31, 1.96], [3.89, 5.51, 0.25], [9.32, 9.14, 2.47], [1.45, 6.95, 0.1], [1.3, 0.99, 4.05], [5.43, 6.17, 6.0], [5.06, 5.22, 3.39], [9.43, 1.32, 2.88], [1.81, 2.83, 1.86], [2.23, 5.8, 2.59], [6.11, 3.37, 6.82], [4.85, 10.41, 9.06], [1.24, 6.65, 8.19], [10.24, 8.76, 7.96], [7.2, 0.54, 6.68], [4.86, 0.6, 1.22], [6.57, 5.22, 8.49], [6.44, 2.21, 4.13], [8.6, 3.43, 8.72], [5.95, 2.28, 9.62], [6.64, 9.03, 1.04], [10.51, 9.27, 10.76], [1.66, 9.58, 6.07], [10.18, 3.55, 1.46], [1.42, 8.72, 3.04], [7.38, 6.86, 3.65], [7.69, 3.97, 2.61], [3.85, 8.56, 0.84]], "Zn": [[10.3, 4.42, 8.92], [5.87, 1.14, 8.09], [5.52, 9.78, 2.47], [5.75, 7.68, 7.26]]}}, "density": {"method": "The volume that VASP's r²SCAN+rVV10 gave after the learned potential's quench.", "known_error": "It was 4% from the measured density (root mean square) in 45 oxide glasses and dense films.", "g_per_cm3": 6.3}, "thermal_conductivity": {"method": "Calculated by the harmonic theory of Allen and Feldman, in r²SCAN+rVV10 without spin, by our plane-wave PAW DFT code. That relaxed the cell's atoms again at its volume, to 0.003 eV/Å, and found its force constants by perturbation theory, at 500 eV and Γ. They were interpolated to 4×4×4 wavevectors, with the long-ranged forces of the Born charges. A mode's diffusivity sums its couplings to the others by the heat flux, and we gave that sum's delta function a Gaussian's standard deviation of 1.1 meV, which is four spacings of the lower half of the modes. The modes have Bose–Einstein statistics, and the structure is frozen at every temperature. Anharmonicity, the long free paths of sound waves, any electrons' heat and a film's interfaces are left out.", "known_error": "It usually reads low, and it failed its check on films. For about 55 bulk oxide glasses at room temperature, it gave a median 0.8 of the measured value, and 0.65 to 1.1 for eight in ten. About a quarter of those were measured as diffusivities, which we multiplied by our own heat capacities. For 19 oxide and nitride films the median was 0.8 too, but that range was 0.5 to 1.6, and it predicted the changes between one laboratory's films no better than assuming none. In–Zn and In–Ga–Zn oxides read 0.45 to 0.75, and no oxide of Hf or Zr could be checked. Other temperatures are nearly unchecked, and the cold values can be much lower still, as Si₃N₄'s was at 100 K.", "at_300_k_w_per_m_k": 0.768, "along_x_y_and_z_at_300_k_w_per_m_k": [0.788, 0.696, 0.82], "by_temperature_w_per_m_k": {"100 K": 0.439, "150 K": 0.572, "200 K": 0.663, "250 K": 0.725, "300 K": 0.768, "400 K": 0.819, "500 K": 0.847, "600 K": 0.863}}, "dielectric_response": {"method": "Perturbation theory in r²SCAN+rVV10 by our DFT code, on a shifted 2×2×2 mesh, with the ions' part from the harmonic modes at Γ. One soft mode can dominate that part in a cell.", "known_error": "These weren't themselves checked against measurements. In 356 oxide cells both constants were a median 2% above those of a method in VASP, whose static constant erred by about 25% against measured oxides. That one was 1.6 to 1.8 times too high for five of nine films with much La or Zr, and only 0.4 to 0.6 of the four highest measured constants, those of Nb₂O₅, SrTa₂O₆, LaLuO₃ and a bismuth borate.", "electronic_dielectric_constant": 4.18, "static_dielectric_constant": 13.5, "mean_born_charges_e": {"Al": 2.74, "Ga": 2.9, "In": 3.21, "O": -2.09, "Zn": 2.22}}, "notes_on_the_results": {"remarks": ["1 of the 6 melts showed Bragg peaks at first, and ended amorphous only when cooled again, faster."]}, "run_times": ["r²SCAN+rVV10 relaxation, perturbation theory with a field and Allen–Feldman sums in our DFT code (98 atoms): 686 s on 16 vCPUs (AMD EPYC)."]}